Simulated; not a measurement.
{"formula": "Bi12SnO20", "space_group": "I23", "property": "Seebeck coefficient against doping and temperature", "of": {"carriers": "electrons"}, "method": {"name": "Boltzmann equation at a constant relaxation time, on r²SCAN's bands with spin–orbit coupling", "program": "The DFT code and BoltzTraP2 26.3.1"}, "notes": ["BoltzTraP2 interpolated the bands from 55 k-points that symmetry leaves distinct, and misses further points near the edges by about 2 meV.", "Each mass is that of one parabolic band with as many electrons and the same conductivity or Seebeck coefficient.", "While one sign of carrier conducts, the coefficient depends on how the relaxation time changes with energy, and not on its length. The second set of values has scattering in proportion to the density of states, which in doped crystals missed measurements by more, nearly always falling short, and sometimes had the wrong sign.", "The highest power factor is sought among the dopings of 10¹⁷ to 10²¹ per cm³ that give the coefficient the carriers' own sign, and leave the Fermi level within 0.5 eV of the gap.", "Doping only moves the Fermi level in the static crystal's bands, which is crude at 10²¹ per cm³. Phonon drag and polarons are left out, and whether the crystal can be so doped or so heated isn't calculated.", "The remaining notes are on the crystal's structure and ground state.", "With spin–orbit coupling a gap in r²SCAN is usually too narrow, so it needn't be nearer the real one than the gap without."], "caution": "Some of these results are doubtful; see the notes after them.", "values": {"net_doping_per_cm3": [1e+18, 1e+19, 1e+20, 1e+21], "seebeck_coefficient_microvolt_per_K": {"300 K": [-541, -344, -161, -44], "600 K": [-632, -434, -241, -78], "900 K": [-681, -483, -287, -107]}, "seebeck_coefficient_with_scattering_by_density_of_states_microvolt_per_K": {"300 K": [-497, -302, -126, 5], "600 K": [-580, -382, -188, -29], "900 K": [-629, -430, -235, -67]}, "conductivity_over_relaxation_time_1e18_per_ohm_m_s": {"300 K": [0.027, 0.27, 2.5, 18], "600 K": [0.022, 0.22, 2.2, 16], "900 K": [0.019, 0.19, 1.8, 14]}, "fermi_level_above_the_conduction_band_bottom_eV": {"300 K": [-0.1, -0.04, 0.03, 0.2], "600 K": [-0.26, -0.14, -0.01, 0.18], "900 K": [-0.45, -0.27, -0.08, 0.16]}, "conductivity_mass_in_electron_masses": {"300 K": [1.0, 1.1, 1.1, 1.5], "600 K": [1.3, 1.3, 1.3, 1.8], "900 K": [1.5, 1.5, 1.6, 2.0]}, "seebeck_mass_in_electron_masses": {"300 K": [1.4, 1.4, 1.5, 1.5], "600 K": [1.5, 1.5, 1.5, 1.4], "900 K": [1.4, 1.4, 1.4, 1.3]}, "highest_power_factor_over_relaxation_time_1e10_W_per_m_K2_s": {"300 K": 6.5, "600 K": 15, "900 K": 20}, "doping_at_that_power_factor_per_cm3": {"300 K": 1e+20, "600 K": 3e+20, "900 K": 4e+20}, "seebeck_coefficient_at_that_power_factor_microvolt_per_K": {"300 K": -140, "600 K": -159, "900 K": -175}, "gap_of_these_bands_eV": 2.57}, "structure": {"cell": {"a": 10.26}, "sites": [["Bi", "24f", 0.0153, 0.1767, 0.3198], ["Sn", "2a", 0, 0, 0], ["O", "8c", 0.1888, 0.1888, 0.1888], ["O", "8c", 0.3894, 0.3894, 0.3894], ["O", "24f", 0.0119, 0.3661, 0.7455]], "relaxed_in": "r²SCAN", "starting_structure": "a calculated one from the Materials Cloud three-dimensional crystals database, as copied in the data set Massive Atomic Diversity"}, "ground_state": {"method": "r²SCAN", "program": "dft", "energy_above_hull_meV_per_atom": 16, "magnetic_order": "none"}, "notes_on_the_results": {"notes": ["The bands have a gap of 2.57 eV, against a gap of 2.85 eV without spin–orbit coupling.", "Within 0.3 eV of their bottom, the conduction bands have minima at a point near k = (0.73, 0, 0) (6 valleys, with one spin), at H (one valley, 0.06 eV higher) and at a point near k = (0.3, 0, 0) (6 valleys, with one spin, 0.22 eV higher). Here k is in the reciprocal axes of the conventional cell. Valleys with a barrier of under 15 meV between them count as one. Where the coupling parts the spins, a valley that is named for a point may lie beside it.", "The remaining notes are on the crystal's structure and ground state.", "The ground state's band edges weren't searched for again with spin–orbit coupling, so its gap with that may be too wide.", "Without spin–orbit coupling, a wide gap in r²SCAN of an oxide of Bi is typically within about 10% of the measured edge of absorption."], "on_the_method": {"known_error": "In our only tests with gaps over 1 eV in r²SCAN, on three oxides and TiCoSb, whose gaps reach 2.2 eV, it fell short of all 14 measured coefficients, typically by a third."}}, "run_times": {"this_property": ["r²SCAN+SOC single point with band energies, 3 runs (33 atoms, 3×3×3 k-mesh): from 41 s (bands at 4 k-points) to 3.9 min (bands at 76 k-points) on 16 vCPUs (AMD EPYC), summing to 5.3 min.", "BoltzTraP2, band interpolation and Boltzmann transport (33 atoms, 38 bands, 55 irreducible k-points): 6 s on 4 vCPUs (AMD EPYC).", "BoltzTraP2, band interpolation and search for valleys (33 atoms, 38 bands, 55 irreducible k-points): 2 s on 4 vCPUs (AMD EPYC).", "Together these used 85 vCPU-minutes."]}}